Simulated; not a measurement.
{"formula": "Cs4Cd3F10", "space_group": "I4/mmm", "property": "Bader charges", "method": {"name": "r²SCAN, with Bader's analysis of the density", "program": "our DFT code", "known_error": "In our tests on over 100 crystals, our DFT code's and VASP's mean charges of an element differed by 0.01 e in the median, and by about 0.3 e at most, in perchlorates, where our DFT code's match a calculation with all the electrons."}, "notes": ["A Bader charge is not an oxidation state: in a salt it's usually smaller, and in an alloy it also counts how the atoms share the space.", "Our own script averages the atoms' charges, and gives any maximum of the density on a bond between two like atoms of a non-metal or metalloid to those atoms.", "The remaining notes are on the crystal's structure and ground state.", "The gap of a halide in r²SCAN is typically 25 to 35% too narrow, by our tests."], "structure": {"cell": {"a": 4.48, "c": 32.597}, "sites": [["Cs", "4e", 0, 0, 0.2967], ["Cs", "4e", 0, 0, 0.4317], ["Cd", "2a", 0, 0, 0], ["Cd", "4e", 0, 0, 0.1375], ["F", "4c", 0, 0.5, 0], ["F", "4e", 0, 0, 0.0686], ["F", "4e", 0, 0, 0.2052], ["F", "8g", 0, 0.5, 0.137]], "relaxed_in": "r²SCAN", "starting_structure": "a calculated one from the Alexandria database"}, "values": {"mean_charges_e": {"Cs": 0.91, "Cd": 1.49, "F": -0.81}, "mean_basin_volumes_Å3": {"Cs": 33.2, "Cd": 13.9, "F": 15.1}}, "ground_state": {"method": "r²SCAN", "program": "our DFT code", "energy_above_hull_meV_per_atom": 0, "magnetic_order": "none"}, "run_times": {"this_property": ["Our DFT code, r²SCAN single point with Bader charges (17 atoms, 144 k-points): 32 s on 4 vCPUs (Intel Xeon)."]}}